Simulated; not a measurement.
{"material": "amorphous Al₇₅Hf₂₅ oxynitride with 12% N", "nominal_atomic_percent": {"Al": 29.61, "Hf": 9.87, "N": 7.26, "O": 53.26}, "how_its_cells_were_made": "The learned potential PET-MAD-S 1.6 cooled 6 melts of about 99 atoms (starting temperature 3900 to 4400 K) at 85 to 96 K/ps, with its pressure corrected to DFT's, to 45% of their starting temperature, and then to 300 K in a few ps. VASP, in r²SCAN+rVV10 without spin, then relaxed each glass's atoms and volume at 0 K. Springs kept the hot anions from pairing. So fast a quench leaves more disorder than a real glass has, and the composition may really crystallise or unmix.", "cell": "Number 1 of 6. One cell's values scatter about the glass's.", "atoms_in_the_cell": {"Al": 29, "Hf": 10, "N": 7, "O": 53}, "structure": {"method": "A learned potential's quench, last relaxed in r²SCAN+rVV10 by our DFT code.", "cubic_cell_side_angstrom": 10.253, "positions_angstrom": {"Al": [[0.64, 0.25, 0.31], [4.69, 6.94, 6.16], [6.78, 3.52, 2.57], [1.08, 9.17, 8.09], [5.82, 4.17, 7.12], [5.13, 9.69, 2.54], [0.22, 2.39, 7.94], [1.95, 5.94, 4.29], [0.08, 0.25, 5.33], [0.4, 2.97, 1.27], [5.32, 2.04, 1.01], [1.93, 2.82, 4.13], [0.98, 4.92, 9.29], [2.69, 8.95, 4.58], [1.77, 5.09, 6.67], [7.15, 5.48, 4.45], [8.43, 4.45, 8.46], [8.15, 2.26, 10.25], [4.6, 9.21, 7.15], [6.56, 6.89, 8.69], [8.29, 5.41, 0.77], [10.13, 7.33, 10.05], [2.43, 1.1, 6.56], [2.79, 2.36, 9.56], [3.61, 9.73, 10.18], [7.47, 7.93, 1.59], [5.39, 4.43, 10.2], [9.67, 4.59, 3.19], [6.31, 10.0, 9.79]], "Hf": [[7.41, 9.03, 4.84], [5.16, 1.36, 4.91], [8.33, 0.53, 2.34], [4.17, 6.66, 2.28], [8.07, 2.48, 5.51], [8.58, 9.92, 7.97], [3.27, 6.88, 9.4], [4.43, 4.34, 4.53], [9.3, 7.11, 6.57], [0.15, 8.03, 2.75]], "N": [[9.76, 1.4, 1.09], [7.14, 2.04, 1.53], [9.87, 8.12, 8.39], [9.01, 9.16, 6.08], [8.55, 8.76, 3.05], [6.37, 3.15, 4.32], [4.96, 0.29, 0.95]], "O": [[2.05, 2.11, 7.95], [0.4, 4.21, 7.59], [7.51, 9.51, 0.81], [7.42, 1.02, 9.14], [0.54, 8.84, 0.9], [4.83, 7.37, 7.99], [2.35, 0.82, 0.15], [3.39, 5.8, 5.69], [2.53, 8.77, 8.93], [9.51, 5.53, 9.52], [9.54, 1.5, 6.72], [7.96, 6.97, 5.0], [1.56, 3.47, 10.24], [6.86, 0.83, 5.97], [6.41, 0.22, 3.54], [1.42, 6.44, 10.23], [4.64, 3.15, 6.3], [3.4, 8.3, 6.08], [2.48, 5.35, 8.27], [3.66, 2.5, 3.9], [0.36, 6.09, 3.38], [9.05, 1.11, 4.21], [5.81, 8.05, 2.45], [4.23, 5.71, 0.48], [4.47, 2.8, 9.81], [5.28, 3.74, 1.67], [0.75, 3.23, 2.96], [8.79, 4.29, 4.74], [1.76, 4.22, 5.14], [3.63, 8.15, 0.83], [3.08, 5.11, 3.12], [5.56, 5.11, 8.57], [4.06, 0.55, 6.43], [5.5, 5.83, 3.59], [5.81, 8.43, 5.93], [3.93, 9.98, 3.82], [6.91, 6.66, 0.24], [7.07, 8.69, 8.59], [7.71, 5.09, 2.64], [7.9, 6.1, 7.72], [9.3, 2.94, 9.11], [4.79, 9.91, 8.79], [7.33, 4.09, 10.05], [7.48, 3.52, 7.2], [0.95, 9.35, 4.12], [1.47, 1.53, 5.16], [9.52, 4.27, 1.42], [0.86, 6.5, 5.98], [1.41, 9.91, 6.59], [0.17, 0.36, 8.84], [9.1, 7.02, 1.25], [5.89, 5.49, 5.91], [2.61, 7.51, 3.5]]}}, "density": {"method": "The volume that VASP's r²SCAN+rVV10 gave after the learned potential's quench.", "known_error": "It was 4% from the measured density (root mean square) in 45 oxide glasses and dense films.", "g_per_cm3": 5.41}, "thermal_conductivity": {"method": "Calculated by the harmonic theory of Allen and Feldman, in r²SCAN+rVV10 without spin, by our plane-wave PAW DFT code. That relaxed the cell's atoms again at its volume, to 0.003 eV/Å, and found its force constants by perturbation theory, at 500 eV and Γ. They were interpolated to 4×4×4 wavevectors, with the long-ranged forces of the Born charges. A mode's diffusivity sums its couplings to the others by the heat flux, and we gave that sum's delta function a Gaussian's standard deviation of 1.5 meV, which is four spacings of the lower half of the modes. The modes have Bose–Einstein statistics, and the structure is frozen at every temperature. Anharmonicity, the long free paths of sound waves, any electrons' heat and a film's interfaces are left out.", "known_error": "It usually reads low, and it failed its check on films. For about 55 bulk oxide glasses at room temperature, it gave a median 0.8 of the measured value, and 0.65 to 1.1 for eight in ten. About a quarter of those were measured as diffusivities, which we multiplied by our own heat capacities. For 19 oxide and nitride films the median was 0.8 too, but that range was 0.5 to 1.6, and it predicted the changes between one laboratory's films no better than assuming none. In–Zn and In–Ga–Zn oxides read 0.45 to 0.75, and no oxide of Hf or Zr could be checked. Other temperatures are nearly unchecked, and the cold values can be much lower still, as Si₃N₄'s was at 100 K.", "at_300_k_w_per_m_k": 1.04, "along_x_y_and_z_at_300_k_w_per_m_k": [0.988, 1.09, 1.04], "by_temperature_w_per_m_k": {"100 K": 0.368, "150 K": 0.596, "200 K": 0.786, "250 K": 0.932, "300 K": 1.04, "400 K": 1.18, "500 K": 1.26, "600 K": 1.31}}, "dielectric_response": {"method": "Perturbation theory in r²SCAN+rVV10 by our DFT code, on a shifted 2×2×2 mesh, with the ions' part from the harmonic modes at Γ. One soft mode can dominate that part in a cell.", "known_error": "These weren't themselves checked against measurements. In 356 oxide cells both constants were a median 2% above those of a method in VASP, whose static constant erred by about 25% against measured oxides. That one was 1.6 to 1.8 times too high for five of nine films with much La or Zr, and only 0.4 to 0.6 of the four highest measured constants, those of Nb₂O₅, SrTa₂O₆, LaLuO₃ and a bismuth borate.", "electronic_dielectric_constant": 3.57, "static_dielectric_constant": 12.2, "mean_born_charges_e": {"Al": 2.89, "Hf": 4.48, "N": -2.51, "O": -2.09}}, "run_times": ["r²SCAN+rVV10 relaxation, perturbation theory with a field and Allen–Feldman sums in our DFT code (99 atoms): 451 s on 16 vCPUs (AMD EPYC)."]}